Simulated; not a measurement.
{"fragment": "SiF(CH3)3", "formula": "SiC3H9F", "face": "Ru(0001)", "about": "Part of a network of reactions for the thermal atomic layer deposition of Ru on itself. The slab was cut from the crystal at rev-vdW-DF2's lattice (a = 2.711, c = 4.276 Å), and is 6.4 Å thick, with its lowest 50% of atoms held. In rev-vdW-DF2's tests of this slab with Cl, CO and an adatom, a finer k-mesh than the energies' moved an energy of adsorption by up to 0.01 eV (0.5%), a wider cell (where the site was the same) by 0.01 eV (0.6%), and more held layers by 0.07 eV (3.3%), where the percentages are of those energies' mean size.", "method": "Plane-wave PAW DFT. rev-vdW-DF2 made the structures and vibrations, from starts that learned potentials proposed, and r²SCAN+rVV10, optB88-vdW and RPBE are single points on those structures. optB88-vdW is close kin to rev-vdW-DF2, so their agreement shows little, and RPBE has no dispersion, so it binds large fragments too weakly. A star marks what is adsorbed. Each fragment is alone in its cell on a clean face, where a film that grows is crowded and rough. Energies are electronic, with no zero-point energy unless they say so. The slab is Ru64, with its lowest 32 atoms held, in a cell of 1.02 nm² by 25 Å, with a dipole correction. Its k-mesh is 2×2 shifted for structures and 3×3 shifted for energies, which are extrapolated from a Gaussian smearing of 0.2 eV. Each energy had a search for lower electronic states. rev-vdW-DF2's also tested for a magnet, and the other methods have spin only where it found one. Free molecules and solids were relaxed in rev-vdW-DF2 too, in cells and meshes of their own, and each method has one cutoff for them and the slab. Atoms count as bonded within 1.22 times the sum of their covalent radii plus 0.1 Å, and hollows of different stacking aren't told apart. Wavenumbers are with the slab held still, so by the reduced mass the stretch of a bond to one of its atoms is too low, by up to about half where that atom is much the lighter.", "search": "The learned potential PET-MAD relaxed 112 starts, which were made by bringing the free molecule down onto the face, so a form that lies behind a barrier isn't among them. It then tried 96 changes to the lowest. Another learned potential relaxed 144 more starts. DFT relaxed 5 of the proposed structures.", "known_errors": ["Against 9 binding energies of H, O and small molecules on Ru, Rh and Ir, derived from measurements, the mean absolute error was 0.33 eV (29% of the mean size) in rev-vdW-DF2, 0.49 (43%) in r²SCAN+rVV10, 0.33 (29%) in optB88-vdW and 0.29 (25%) in RPBE. In rev-vdW-DF2, all of them were too strong. RPBE's error is mostly that of NH₃ and two alkanes, which it binds too weakly or not at all. In rev-vdW-DF2, 7 differences between them of over 0.2 eV (0.61 on average) were 25% off, and 100% had the right sign. So rev-vdW-DF2 missed our pass mark (0.2 eV and 25%, with differences under 50% off and 85% right in sign). Trends between faces are barely tested. No measured case had a halogen, a precursor or a large ligand, or was on Mo or a compound.", "A random 75 early fragments were searched again, about three times as hard and from another seed. In rev-vdW-DF2 that found a state over 0.1 eV lower (3% of a mean formation energy) in 6 of them, by at most 0.8 eV. The larger ones among them had had about 50 to 65 starts on PET-MAD, where later ones have 112."], "adsorption_energy_eV": {"reaction": "SiF(CH3)3(g) → SiF(CH3)3*", "rev-vdW-DF2": -0.47, "r²SCAN+rVV10": -0.66, "optB88-vdW": -0.58, "RPBE": 0.29, "range": "0.95 eV, 190% of their mean size (0.19 eV without RPBE)", "signs": "differ, but only by RPBE's"}, "formation_energy_eV": {"reaction": "3 CH4(g) + SiH4(g) + HF(g) → SiF(CH3)3* + 4 H2(g)", "rev-vdW-DF2": -1.17, "r²SCAN+rVV10": -1.4, "optB88-vdW": -1.35, "RPBE": 0.03, "range": "1.43 eV, 145% of their mean size (0.23 eV without RPBE)", "signs": "too near zero to tell"}, "desorption": {"about": "Whole, by detailed balance with an ideal gas, assuming that every collision sticks with no barrier, on 15 sites a nm². It may react sooner. The adsorbate's atoms vibrate harmonically on a rigid slab, with imaginary modes and those under 50 cm⁻¹ raised to that, which understates the entropy of what is loosely bound.", "°C": [200, 300, 400], "rev-vdW-DF2_zero_point_change_on_adsorbing_eV": 0.0, "free_energy_of_adsorption_at_10_Pa_eV": {"rev-vdW-DF2": [0.69, 0.92, 1.14], "r²SCAN+rVV10": [0.5, 0.73, 0.95], "optB88-vdW": [0.58, 0.8, 1.03]}, "log10_rate_constant_per_s": {"rev-vdW-DF2": [11.3, 11.9, 12.4], "r²SCAN+rVV10": [9.2, 10.3, 11.0], "optB88-vdW": [10.1, 11.0, 11.6], "range": [2.1, 1.6, 1.4]}, "unbound_at_this_structure_or_too_weakly_bound_for_a_rate_in": ["RPBE"]}, "in_rev-vdW-DF2": {"bonded": "no bond to the slab", "bonds_to_the_slab_Å": "none, and the nearest contact is 2.43 Å", "own_bonds_Å": {"C1–Si5": 1.86, "Si5–C6": 1.86, "Si5–C10": 1.86, "Si5–F14": 1.66}, "bader_charge_e": -0.05, "bader_charges_e": {"C1": -0.73, "Si5": 2.91, "C6": -0.75, "C10": -0.75, "F14": -0.88}, "work_function_eV": {"clean": 5.3, "with_it": 4.33}, "largest_move_of_a_slab_atom_Å": 0.03, "wavenumbers_cm-1": "17 31 38 56 63 75 139 159 163 185 195 225 260 270 593 660 676 676 700 742 750 839 844 844 1242 1244 1250 1382 1388 1390 1398 1409 1413 2904 2904 2945 2978 2979 3010 3012 3018 3023", "poses_and_their_eV_above_it_on_the_structures_mesh": [["no bond to the slab", 0.0], ["no bond to the slab", 0.08]], "structure_Å": "C1 0.00 0.00 5.23; H2 0.89 -0.65 5.21; H3 -0.89 -0.64 5.21; H4 0.00 0.55 6.18; Si5 0.01 1.18 3.79; C6 1.56 2.20 3.70; H7 1.66 2.82 4.60; H8 2.46 1.57 3.61; H9 1.54 2.88 2.83; C10 -1.54 2.21 3.70; H11 -1.64 2.84 4.60; H12 -2.44 1.59 3.61; H13 -1.52 2.89 2.83; F14 0.00 0.19 2.45"}, "run_times": ["a search for a fragment's poses with the learned potential PET-MAD (78 atoms): 551 s on 16 vCPUs (Intel Xeon).", "relaxations with a learned potential, and not DFT (78 atoms): 17 s on one shared H100.", "rev-vdW-DF2 relaxation of a slab, 6 runs (64 to 78 atoms): 29 to 429 s each on 16 vCPUs (AMD EPYC, Intel Xeon).", "rev-vdW-DF2 single point on a slab, with a search for lower electronic states, 3 runs (64 to 78 atoms): 18 to 416 s each on 16 vCPUs (AMD EPYC, Intel Xeon).", "r²SCAN+rVV10 single point on a slab, with a search for lower electronic states, 2 runs (64 to 78 atoms): 115 to 158 s each on 16 vCPUs (AMD EPYC).", "optB88-vdW single point on a slab, with a search for lower electronic states, 2 runs (64 to 78 atoms): 35 to 124 s each on 16 vCPUs (AMD EPYC, Intel Xeon).", "RPBE single point on a slab, with a search for lower electronic states, 2 runs (64 to 78 atoms): 31 to 47 s each on 16 vCPUs (AMD EPYC).", "rev-vdW-DF2 force constants of an adsorbate by finite differences in the DFT code, 3 runs (78 atoms): 423 to 755 s each on 16 vCPUs (AMD EPYC)."]}